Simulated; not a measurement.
{"formula": "Ca2NiRh4As3", "space_group": "P-4m2", "property": "magnetic ground state among collinear orders", "method": {"name": "r²SCAN", "program": "dft", "known_error": "On metals of V to Ni other than oxides and halides in our tests, it told rightly whether a magnet has a net moment or is an antiferromagnet in 82 of 96, made strong magnets' net moments 14% too large on average, and gave moments to 13 of 22 that have no magnetic order. Its competing phases and elements may have used any of our builds. Put on one zero, their energies agreed within 0.13 meV per atom in nine of ten, but about one magnetic run in fifty ended in another state."}, "notes": ["The moments are spins alone, and a site's is that within a sphere whose radius is about 0.4 of its atom's shortest bond.", "A label such as Rh2 counts that element's sites, in the structure's order.", "The polarisation is averaged over about 0.1 eV.", "Moments that are too large can reverse the polarisation's sign, as they do in iron.", "In our tests r²SCAN made most magnetic metals' net moments too large, a few by over half. A weak moment can be several times too large, and even a large one may not be real."], "caution": "Some of these results are doubtful; see the notes after them.", "values": {"magnetic_order": "ferromagnetic", "kind_of_order_is_decided_in_this_method": true, "net_moment_μB_per_formula_unit": 1.0, "magnetisation_T": 0.067, "site_moments_μB": {"Ni": 0.7, "Rh2": -0.04, "Rh3": 0.18}, "spin_polarisation_at_fermi_level_percent": 7, "list_of_orders": [{"order": "parallel spins", "energy_meV_per_magnetic_atom": 0}, {"order": "spins opposed in none of the Ni–Ni pairs at 4.15 Å and all at 10.03 Å", "energy_meV_per_magnetic_atom": 7.9}, {"order": "spins opposed in 1/4 of the Ni–Ni pairs at 4.15 Å and none at 10.03 Å", "energy_meV_per_magnetic_atom": 29}, {"order": "spins opposed in half of the Ni–Ni pairs at 4.15 Å and all at 10.03 Å (0.5 μB on Ni)", "energy_meV_per_magnetic_atom": 34}]}, "structure": {"cell": {"a": 4.148, "c": 10.027}, "sites": [["Ca", "2g", 0, 0.5, 0.2414], ["Ni", "1a", 0, 0, 0], ["Rh", "1c", 0.5, 0.5, 0.5], ["Rh", "1d", 0, 0, 0.5], ["Rh", "2g", 0, 0.5, 0.8743], ["As", "1b", 0.5, 0.5, 0], ["As", "2g", 0, 0.5, 0.6373]], "relaxed_in": "r²SCAN", "starting_structure": "a calculated one from the Alexandria database"}, "ground_state": {"method": "r²SCAN", "program": "dft", "energy_above_hull_meV_per_atom": 43}, "notes_on_the_results": {"notes": ["By their coarse meshes of k-points, the list's energies can be several meV off.", "This is the lowest state found from eight collinear starts. The list's distances and energies, per Ni, are from rougher runs with fewer k-points, on the structure relaxed from parallel spins. With the two compared states relaxed and with the full k-points, the best other state lies 6.9 meV per Ni higher. The list leaves out further states, from +42 up."]}}